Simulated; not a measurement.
{"material": "MoNi₃ on GaN(10-10)", "family": "contacts to nitride semiconductors", "design": {"semiconductor": "GaN", "face": "(10-10)", "contact": "MoNi3"}, "name": "MoNi₃ on GaN(10-10)", "semiconductor": "GaN", "semiconductor_face": "(10-10)", "contact": "MoNi3", "contact_structure": "relaxed from COD 1522820", "contact_space_group": "Pmmn", "spin": "none, so any magnetic order is left out", "terminating_element": null, "segregated_element": null, "method": "Periodic cells of alternating semiconductor and contact, each with two interfaces and its own orientation of the contact, which takes the strain. The learned potential PET-MAD chose each cell's endings and arrangement. Our DFT code then relaxed all but the semiconductor's middle in r²SCAN (PAW, 480 eV). A barrier joins r²SCAN's Fermi level to the bulk's HSE06 band edges through the electrostatic potential in that middle, with spin–orbit coupling in the valence edge. It and the interface energy are means of the cell's two interfaces. The interface energy is against the bulk semiconductor and the strained contact, whose strain energy is the learned potential's, at the chemical potentials given, which are in the middle of any range that is left free, and against the pure element for any added atoms. That with no reservoir has each cell at the potentials that favour it least, of those that the two crystals allow. A relaxation has settled once its forces are under 0.12 eV/Å and the next step promises under 0.03 eV, or once they are under 0.35 eV/Å and two steps have gained under 0.03 eV.", "check_against_measurements": {"summary": "This method failed its comparison with measurements on such contacts. Against published electron barriers of 13 contacts on GaN and AlN, it was 1.16 eV off (root mean square), though studies of n-type and p-type layers differ by more than that among themselves. Within one study, the difference between two contacts was 1.00 eV off, which is worse than the 0.42 eV of predicting none. AlGaN₂, BN, most compounds and interface energies are unchecked. That comparison came before the search was made to favour stoichiometric faces, and a rerun of most of its cases was still worse than predicting none. The calculated gaps of GaN and AlN are 3.15 and 5.61 eV, against a measured 3.43 (Liu et al., MRS Proceedings) and 6.02 (Physical Review B 82, 075208, 2010). So these values are this method's, and aren't known to be a real contact's.", "properties": {}}, "notes": ["every interface is clean and at 0 K; the search lets the outer 3 to 4 Å of each crystal mix, which for a reactive metal can take up most or all of the contact, as that may be only 11 Å thick", "the search is short and can miss the lowest arrangement, and the barriers have no image lowering or band bending", "the k-mesh is shifted to leave out the zone's centre, so states at a band's very edge aren't sampled; a negative barrier means that the Fermi level lies in the band, and its size is rough", "VASP supplied the band edges' small steps from the k-mesh to the true extrema, and the spin–orbit shift", "in choosing the cells, any more or less N than a stoichiometric face has was priced at whichever end of the semiconductor's range of chemical potentials favours it least"], "caution": "Some of these results are doubtful; see the notes after them.", "electron_barrier_eV": 0.84, "hole_barrier_eV": 2.31, "hse06_band_gap_eV": 3.15, "interface_energy_J_per_m2": 1.83, "interface_energy_with_no_reservoir_J_per_m2": 1.83, "values_are": "means over the cells", "cells_without_a_result": 0, "barrier_standard_error_eV": 0.17, "barrier_standard_error_is": "from these cells' scatter", "chemical_potentials_against_the_elements_eV": {"Ga": -0.65, "N": -0.65, "Mo": -0.11, "Ni": -0.04}, "cells": [{"contact_face": "(100)", "contact_strains_percent": [4.4, -3.9], "area_angstrom2": 66.2, "formula": "Ga64Mo21N64Ni63", "electron_barrier_eV": 1.03, "hole_barrier_eV": 2.13, "interface_energy_J_per_m2": 1.78, "k_mesh": [6, 2, 1], "largest_force_eV_per_angstrom": 0.094, "relaxation_settled": true, "thickest_mixed_layer_angstrom": 0.0, "contact_atoms": 84, "contact_atoms_over_3.6_angstrom_from_the_semiconductors": 60, "structure_from_the_learned_potential": {"lattice_angstrom": [[0.0, 5.194, 0.0], [-12.754, 0.0, 0.0], [-2.116, 2.575, 36.903]], "species": ["Mo", "Ni", "Mo", "Ni", "Ni", "Mo", "Ni", "Ni", "Ni", "Ni", "Ni", "Ni", "Ni", "Ni", "Ni", "Ni", "Ni", "Ni", "Ni", "Ni", "Ni", "Mo", "Mo", "Mo", "N", "N", "Ga", "Ga", "Ga", "Ga", "N", "N", "Ga", "Ga", "Ga", "N", "N", "N", "N", "Ga", "N", "N", "N", "Ga", "Ga", "Ga", "N", "Ga", "N", "N", "N", "Ga", "Ga", "N", "Ga", "Ga", "Ga", "N", "Ga", "N", "Ga", "N", "Ga", "N", "Ga", "N", "Ga", "N", "Ga", "N", "Ga", "N", "Ga", "N", "Ga", "N", "Ga", "N", "Ga", "N", "Ga", "N", "Ga", "N", "Ga", "N", "Ga", "N", "Ga", "N", "Ga", "N", "Ga", "N", "Ga", "N", "Ga", "N", "Ga", "N", "Ga", "N", "Ga", "N", "Ga", "N", "Ga", "N", "Ga", "N", "Ga", "N", "Ga", "N", "Ga", "N", "Ga", "N", "Ga", "N", "Ga", "Ga", "N", "Ga", "Ga", "N", "N", "N", "N", "Ga", "Ga", "Ga", "Ga", "N", "N", "N", "Ga", "N", "N", "N", "N", "Ga", "Ga", "Ga", "N", "N", "Ga", "Ga", "Ga", "Ga", "N", "N", "Mo", "Mo", "Mo", "Ni", "Ni", "Ni", "Ni", "Ni", "Ni", "Ni", "Ni", "Ni", "Ni", "Ni", "Ni", "Ni", "Ni", "Ni", "Mo", "Ni", "Ni", "Mo", "Ni", "Mo", "Ni", "Ni", "Ni", "Ni", "Ni", "Ni", "Mo", "Mo", "Mo", "Ni", "Ni", "Ni", "Ni", "Ni", "Ni", "Ni", "Ni", "Ni", "Ni", "Ni", "Ni", "Mo", "Mo", "Mo", "Ni", "Ni", "Ni", "Ni", "Ni", "Ni", "Mo", "Mo", "Mo", "Ni", "Ni", "Ni"], "cartesian_positions_angstrom": [[-7.047, 0.533, -14.376], [-4.917, 1.869, -14.346], [-2.762, 0.55, -14.261], [-4.905, 4.379, -14.33], [-9.173, 4.384, -14.291], [-11.277, 0.545, -14.216], [-2.774, 3.115, -14.281], [-11.29, 3.114, -14.237], [-9.185, 1.871, -14.284], [-7.045, 3.128, -14.291], [-0.642, 4.376, -14.195], [-0.65, 1.879, -14.176], [-4.318, 0.558, -12.411], [-8.552, 0.549, -12.386], [-6.4, 4.48, -12.339], [-6.407, 1.781, -12.328], [-10.616, 4.381, -12.25], [-2.189, 4.4, -12.258], [-0.017, 0.519, -12.201], [-2.154, 1.83, -12.131], [-10.651, 1.851, -12.111], [-4.357, 3.098, -12.094], [-8.424, 3.111, -12.06], [-0.025, 3.124, -11.978], [-11.248, 3.223, -10.264], [-1.502, 3.228, -10.243], [-11.199, 0.094, -10.145], [-7.976, 0.088, -10.156], [-4.765, 0.082, -10.16], [-1.571, 0.084, -10.129], [-4.723, 3.244, -10.121], [-8.037, 3.245, -10.106], [-6.373, 2.6, -9.242], [-3.108, 2.584, -9.226], [-9.651, 2.586, -9.216], [-6.375, 0.648, -9.197], [-9.594, 0.643, -9.174], [-3.166, 0.642, -9.16], [-0.005, 0.642, -9.12], [-12.752, 2.578, -9.129], [-9.594, 3.233, -7.388], [-3.163, 3.232, -7.392], [-6.377, 3.236, -7.403], [-9.573, 5.189, -7.341], [-6.377, 5.193, -7.354], [-3.182, 5.187, -7.334], [-12.753, 3.235, -7.333], [-0.0, 5.184, -7.296], [-7.974, 0.636, -6.447], [-4.783, 0.637, -6.443], [-11.157, 0.637, -6.418], [-7.974, 2.595, -6.462], [-4.779, 2.595, -6.462], [-1.597, 0.637, -6.416], [-1.601, 2.588, -6.417], [-11.154, 2.588, -6.414], [-4.783, 0.001, -4.595], [-4.781, 3.235, -4.622], [-1.596, -0.002, -4.578], [-1.595, 3.239, -4.598], [-11.157, -0.001, -4.578], [-11.16, 3.239, -4.597], [-7.97, 0.001, -4.597], [-7.973, 3.236, -4.623], [-6.377, 2.599, -3.682], [-6.377, 0.642, -3.682], [-3.188, 2.599, -3.682], [-3.188, 0.642, -3.682], [0.0, 2.599, -3.682], [0.0, 0.642, -3.682], [-9.565, 2.599, -3.682], [-9.565, 0.642, -3.682], [-3.188, 0.002, -1.841], [-3.188, 3.239, -1.841], [0.0, 0.002, -1.841], [0.0, 3.239, -1.841], [-9.565, 0.002, -1.841], [-9.565, 3.239, -1.841], [-6.377, 0.002, -1.841], [-6.377, 3.239, -1.841], [-4.783, 2.599, -0.92], [-4.783, 0.642, -0.92], [-1.594, 2.599, -0.92], [-1.594, 0.642, -0.92], [-11.16, 2.599, -0.92], [-11.16, 0.642, -0.92], [-7.971, 2.599, -0.92], [-7.971, 0.642, -0.92], [-1.594, 0.002, 0.92], [-1.594, 3.239, 0.92], [-11.16, 0.002, 0.92], [-11.16, 3.239, 0.92], [-7.971, 0.002, 0.92], [-7.971, 3.239, 0.92], [-4.783, 0.002, 0.92], [-4.783, 3.239, 0.92], [-3.188, 2.599, 1.841], [-3.188, 0.642, 1.841], [0.0, 2.599, 1.841], [0.0, 0.642, 1.841], [-9.565, 2.599, 1.841], [-9.565, 0.642, 1.841], [-6.377, 2.599, 1.841], [-6.377, 0.642, 1.841], [0.0, 0.002, 3.682], [0.0, 3.239, 3.682], [-9.565, 0.002, 3.682], [-9.565, 3.239, 3.682], [-6.377, 0.002, 3.682], [-6.377, 3.239, 3.682], [-3.188, 0.002, 3.682], [-3.188, 3.239, 3.682], [-1.594, 2.6, 4.597], [-1.597, 0.64, 4.622], [-11.16, 2.599, 4.595], [-11.158, 0.64, 4.621], [-7.972, 2.598, 4.578], [-7.972, 0.644, 4.597], [-4.78, 2.598, 4.58], [-4.783, 0.644, 4.597], [-4.776, 5.192, 6.416], [-7.977, 5.191, 6.416], [-7.972, 3.241, 6.415], [-1.598, 5.197, 6.462], [-11.157, 5.197, 6.46], [-4.778, 3.241, 6.419], [-11.16, 3.239, 6.443], [-1.597, 3.239, 6.447], [-6.376, 0.649, 7.333], [-6.376, 2.599, 7.296], [-9.558, 2.599, 7.331], [-0.0, 2.602, 7.352], [-3.195, 2.6, 7.345], [-9.539, 0.643, 7.388], [-3.216, 0.644, 7.39], [-0.001, 0.644, 7.4], [-6.373, 5.194, 9.131], [-6.378, 3.257, 9.119], [-9.541, 3.252, 9.155], [-3.214, 3.251, 9.179], [-12.753, 3.252, 9.196], [-3.272, 5.194, 9.221], [-9.483, 5.194, 9.221], [0.001, 5.204, 9.239], [-1.656, 0.653, 10.112], [-11.101, 0.653, 10.113], [-7.943, 2.702, 10.125], [-11.14, 2.686, 10.148], [-1.596, 2.69, 10.161], [-4.821, 2.706, 10.148], [-7.881, 0.646, 10.248], [-4.868, 0.643, 10.267], [-6.394, 0.515, 11.98], [-2.047, 0.498, 12.069], [-10.735, 0.487, 12.081], [-4.269, 4.424, 12.128], [-8.527, 4.41, 12.12], [-6.388, 3.108, 12.205], [-4.235, 1.763, 12.245], [-8.557, 1.781, 12.233], [-0.03, 4.358, 12.325], [-0.024, 1.866, 12.338], [-2.175, 3.131, 12.392], [-10.69, 3.14, 12.395], [-7.019, 4.456, 14.174], [-7.011, 1.758, 14.186], [-0.668, 0.51, 14.296], [-4.902, 0.496, 14.245], [-9.146, 0.497, 14.255], [-2.804, 4.446, 14.299], [-4.893, 3.117, 14.228], [-2.793, 1.766, 14.299], [-11.282, 1.762, 14.31], [-9.131, 3.121, 14.239], [-11.294, 4.444, 14.328], [-0.669, 3.11, 14.381], [-12.674, 4.417, 16.412], [-4.174, 4.401, 16.361], [-8.407, 4.407, 16.324], [-12.671, 1.795, 16.407], [-4.174, 1.813, 16.356], [-8.408, 1.81, 16.32], [-10.514, 0.511, 16.371], [-2.034, 0.51, 16.388], [-6.276, 0.511, 16.306], [-10.568, 3.105, 16.349], [-2.076, 3.105, 16.412], [-6.315, 3.106, 16.306], [-11.28, 4.406, 18.456], [-2.778, 4.406, 18.482], [-7.02, 4.404, 18.407], [-11.282, 1.804, 18.458], [-2.78, 1.802, 18.483], [-7.022, 1.807, 18.408], [-0.635, 0.509, 18.495], [-4.876, 0.51, 18.424], [-9.123, 0.51, 18.431], [-0.675, 3.106, 18.5], [-4.919, 3.107, 18.443], [-9.167, 3.106, 18.41], [-12.675, 4.406, 20.562], [-4.159, 4.405, 20.552], [-8.413, 4.412, 20.486], [-12.677, 1.808, 20.566], [-4.161, 1.812, 20.556], [-8.411, 1.799, 20.491], [-10.528, 0.508, 20.538], [-2.029, 0.51, 20.597], [-6.26, 0.511, 20.501], [-10.574, 3.105, 20.506], [-2.067, 3.107, 20.607], [-6.311, 3.104, 20.522]]}, "structure_relaxed_in_r2scan": {"lattice_angstrom": [[0.0, 5.194, 0.0], [-12.754, 0.0, 0.0], [-2.117, 2.574, 36.959]], "species": ["Mo", "Ni", "Mo", "Ni", "Ni", "Mo", "Ni", "Ni", "Ni", "Ni", "Ni", "Ni", "Ni", "Ni", "Ni", "Ni", "Ni", "Ni", "Ni", "Ni", "Ni", "Mo", "Mo", "Mo", "N", "N", "Ga", "Ga", "Ga", "Ga", "N", "N", "Ga", "Ga", "Ga", "N", "N", "N", "N", "Ga", "N", "N", "N", "Ga", "Ga", "Ga", "N", "Ga", "N", "N", "N", "Ga", "Ga", "N", "Ga", "Ga", "Ga", "N", "Ga", "N", "Ga", "N", "Ga", "N", "Ga", "N", "Ga", "N", "Ga", "N", "Ga", "N", "Ga", "N", "Ga", "N", "Ga", "N", "Ga", "N", "Ga", "N", "Ga", "N", "Ga", "N", "Ga", "N", "Ga", "N", "Ga", "N", "Ga", "N", "Ga", "N", "Ga", "N", "Ga", "N", "Ga", "N", "Ga", "N", "Ga", "N", "Ga", "N", "Ga", "N", "Ga", "N", "Ga", "N", "Ga", "N", "Ga", "N", "Ga", "N", "Ga", "Ga", "N", "Ga", "Ga", "N", "N", "N", "N", "Ga", "Ga", "Ga", "Ga", "N", "N", "N", "Ga", "N", "N", "N", "N", "Ga", "Ga", "Ga", "N", "N", "Ga", "Ga", "Ga", "Ga", "N", "N", "Mo", "Mo", "Mo", "Ni", "Ni", "Ni", "Ni", "Ni", "Ni", "Ni", "Ni", "Ni", "Ni", "Ni", "Ni", "Ni", "Ni", "Ni", "Mo", "Ni", "Ni", "Mo", "Ni", "Mo", "Ni", "Ni", "Ni", "Ni", "Ni", "Ni", "Mo", "Mo", "Mo", "Ni", "Ni", "Ni", "Ni", "Ni", "Ni", "Ni", "Ni", "Ni", "Ni", "Ni", "Ni", "Mo", "Mo", "Mo", "Ni", "Ni", "Ni", "Ni", "Ni", "Ni", "Mo", "Mo", "Mo", "Ni", "Ni", "Ni"], "cartesian_positions_angstrom": [[-7.06, 0.532, -14.414], [-4.9, 1.879, -14.342], [-2.747, 0.547, -14.315], [-4.883, 4.385, -14.321], [-9.154, 4.382, -14.312], [-11.27, 0.548, -14.289], [-2.754, 3.115, -14.291], [-11.274, 3.116, -14.258], [-9.164, 1.893, -14.3], [-7.032, 3.142, -14.273], [-0.626, 4.371, -14.216], [-0.635, 1.891, -14.197], [-4.311, 0.578, -12.39], [-8.548, 0.558, -12.386], [-6.394, 4.517, -12.339], [-6.407, 1.773, -12.354], [-10.616, 4.404, -12.308], [-2.192, 4.416, -12.294], [-0.006, 0.526, -12.235], [-2.154, 1.819, -12.182], [-10.651, 1.83, -12.2], [-4.35, 3.1, -12.088], [-8.439, 3.123, -12.041], [-0.019, 3.127, -11.955], [-11.259, 3.263, -10.184], [-1.498, 3.252, -10.209], [-11.21, 0.095, -10.181], [-7.97, 0.095, -10.179], [-4.763, 0.078, -10.166], [-1.561, 0.096, -10.172], [-4.741, 3.255, -10.091], [-8.016, 3.256, -10.081], [-6.372, 2.609, -9.224], [-3.109, 2.597, -9.24], [-9.656, 2.599, -9.232], [-6.373, 0.658, -9.188], [-9.597, 0.656, -9.186], [-3.156, 0.654, -9.167], [-0.006, 0.668, -9.119], [-12.756, 2.6, -9.117], [-9.588, 3.242, -7.378], [-3.167, 3.241, -7.382], [-6.377, 3.243, -7.373], [-9.576, 5.198, -7.364], [-6.377, 5.199, -7.361], [-3.178, 5.197, -7.353], [-12.757, 3.252, -7.306], [-0.002, 5.199, -7.314], [-7.976, 0.643, -6.444], [-4.781, 0.643, -6.441], [-11.155, 0.646, -6.417], [-7.978, 2.6, -6.463], [-4.776, 2.599, -6.463], [-1.599, 0.646, -6.411], [-1.605, 2.595, -6.419], [-11.153, 2.596, -6.42], [-4.782, 0.003, -4.605], [-4.78, 3.238, -4.611], [-1.596, 0.001, -4.587], [-1.596, 3.242, -4.587], [-11.157, 0.002, -4.59], [-11.158, 3.242, -4.587], [-7.972, 0.003, -4.606], [-7.973, 3.238, -4.611], [-6.377, 2.599, -3.682], [-6.377, 0.642, -3.682], [-3.188, 2.599, -3.682], [-3.188, 0.642, -3.682], [0.0, 2.599, -3.682], [0.0, 0.642, -3.682], [-9.565, 2.599, -3.682], [-9.565, 0.642, -3.682], [-3.188, 0.002, -1.841], [-3.188, 3.239, -1.841], [0.0, 0.002, -1.841], [0.0, 3.239, -1.841], [-9.565, 0.002, -1.841], [-9.565, 3.239, -1.841], [-6.377, 0.002, -1.841], [-6.377, 3.239, -1.841], [-4.783, 2.599, -0.92], [-4.783, 0.642, -0.92], [-1.594, 2.599, -0.92], [-1.594, 0.642, -0.92], [-11.16, 2.599, -0.92], [-11.16, 0.642, -0.92], [-7.971, 2.599, -0.92], [-7.971, 0.642, -0.92], [-1.594, 0.002, 0.92], [-1.594, 3.239, 0.92], [-11.16, 0.002, 0.92], [-11.16, 3.239, 0.92], [-7.971, 0.002, 0.92], [-7.971, 3.239, 0.92], [-4.783, 0.002, 0.92], [-4.783, 3.239, 0.92], [-3.188, 2.599, 1.841], [-3.188, 0.642, 1.841], [0.0, 2.599, 1.841], [0.0, 0.642, 1.841], [-9.565, 2.599, 1.841], [-9.565, 0.642, 1.841], [-6.377, 2.599, 1.841], [-6.377, 0.642, 1.841], [0.0, 0.002, 3.682], [0.0, 3.239, 3.682], [-9.565, 0.002, 3.682], [-9.565, 3.239, 3.682], [-6.377, 0.002, 3.682], [-6.377, 3.239, 3.682], [-3.188, 0.002, 3.682], [-3.188, 3.239, 3.682], [-1.595, 2.599, 4.606], [-1.597, 0.64, 4.612], [-11.16, 2.598, 4.603], [-11.157, 0.64, 4.611], [-7.973, 2.597, 4.585], [-7.973, 0.644, 4.586], [-4.78, 2.598, 4.59], [-4.781, 0.644, 4.588], [-4.776, 5.191, 6.42], [-7.981, 5.189, 6.417], [-7.976, 3.24, 6.409], [-1.603, 5.193, 6.462], [-11.154, 5.192, 6.461], [-4.778, 3.24, 6.417], [-11.159, 3.236, 6.439], [-1.601, 3.236, 6.444], [-6.381, 0.652, 7.305], [-6.379, 2.599, 7.312], [-9.555, 2.595, 7.348], [-0.002, 2.597, 7.359], [-3.2, 2.597, 7.366], [-9.544, 0.64, 7.378], [-3.211, 0.641, 7.379], [-0.001, 0.642, 7.371], [-6.38, 5.193, 9.115], [-6.383, 3.262, 9.118], [-9.534, 3.245, 9.161], [-3.22, 3.247, 9.188], [-12.752, 3.247, 9.186], [-3.281, 5.19, 9.232], [-9.486, 5.188, 9.234], [0.003, 5.198, 9.22], [-1.64, 0.651, 10.082], [-11.119, 0.65, 10.082], [-7.938, 2.69, 10.167], [-11.14, 2.667, 10.158], [-1.594, 2.683, 10.18], [-4.835, 2.687, 10.183], [-7.878, 0.65, 10.21], [-4.884, 0.662, 10.179], [-6.382, 0.512, 11.953], [-2.057, 0.508, 12.043], [-10.723, 0.485, 12.076], [-4.264, 4.406, 12.211], [-8.52, 4.398, 12.167], [-6.371, 3.106, 12.236], [-4.231, 1.788, 12.31], [-8.557, 1.797, 12.277], [-0.026, 4.352, 12.351], [-0.013, 1.902, 12.335], [-2.166, 3.137, 12.391], [-10.68, 3.158, 12.377], [-7.002, 4.468, 14.195], [-6.992, 1.752, 14.211], [-0.649, 0.525, 14.276], [-4.888, 0.5, 14.261], [-9.122, 0.497, 14.268], [-2.78, 4.469, 14.31], [-4.886, 3.123, 14.297], [-2.77, 1.764, 14.318], [-11.253, 1.768, 14.304], [-9.113, 3.123, 14.293], [-11.272, 4.455, 14.326], [-0.677, 3.109, 14.413], [-12.674, 4.402, 16.414], [-4.175, 4.396, 16.385], [-8.409, 4.397, 16.351], [-12.669, 1.818, 16.412], [-4.177, 1.826, 16.382], [-8.41, 1.822, 16.347], [-10.512, 0.515, 16.384], [-2.021, 0.514, 16.41], [-6.271, 0.511, 16.338], [-10.565, 3.108, 16.379], [-2.084, 3.111, 16.443], [-6.323, 3.11, 16.35], [-11.269, 4.434, 18.473], [-2.767, 4.432, 18.509], [-7.01, 4.428, 18.449], [-11.269, 1.782, 18.476], [-2.767, 1.782, 18.508], [-7.01, 1.788, 18.446], [-0.622, 0.512, 18.512], [-4.864, 0.512, 18.457], [-9.11, 0.512, 18.461], [-0.657, 3.107, 18.514], [-4.901, 3.107, 18.47], [-9.15, 3.106, 18.446], [-12.677, 4.398, 20.587], [-4.164, 4.395, 20.588], [-8.417, 4.397, 20.536], [-12.68, 1.821, 20.591], [-4.165, 1.823, 20.589], [-8.412, 1.818, 20.538], [-10.518, 0.512, 20.563], [-2.025, 0.509, 20.622], [-6.26, 0.514, 20.546], [-10.583, 3.11, 20.522], [-2.076, 3.109, 20.618], [-6.313, 3.107, 20.552]]}}, {"contact_face": "(101)", "contact_strains_percent": [4.6, 4.4], "area_angstrom2": 33.1, "formula": "Ga36Mo9N36Ni27", "electron_barrier_eV": 0.99, "hole_barrier_eV": 2.16, "interface_energy_J_per_m2": 1.67, "rough_electron_barriers_at_the_semiconductors_upper_and_lower_faces_from_the_field_in_its_middle_eV": [1.19, 0.8], "k_mesh": [6, 4, 1], "largest_force_eV_per_angstrom": 0.064, "relaxation_settled": true, "thickest_mixed_layer_angstrom": 1.6, "contact_atoms": 36, "contact_atoms_over_3.6_angstrom_from_the_semiconductors": 19, "structure_from_the_learned_potential": {"lattice_angstrom": [[0.0, 5.194, 0.0], [-6.377, 0.0, 0.0], [-0.449, -2.43, 38.224]], "species": ["Ni", "Mo", "Ni", "Ni", "Ni", "Ni", "Ni", "Ni", "Mo", "Mo", "Ga", "N", "N", "Ga", "N", "Ga", "Ga", "N", "N", "Ga", "N", "Ga", "N", "Ga", "Ga", "N", "N", "N", "Ga", "Ga", "Ga", "N", "Ga", "N", "Ga", "N", "Ga", "N", "Ga", "N", "Ga", "N", "Ga", "N", "Ga", "N", "Ga", "N", "Ga", "N", "Ga", "N", "Ga", "N", "Ga", "N", "Ga", "N", "Ga", "N", "Ga", "N", "Ga", "Ga", "N", "N", "N", "N", "Ga", "Ga", "Ga", "N", "Ga", "N", "N", "Ga", "Ga", "N", "Ni", "N", "Ga", "N", "Ni", "Mo", "Ga", "Ni", "Ni", "Ni", "Ni", "Ni", "Ni", "Mo", "Ni", "Mo", "Ni", "Ni", "Ni", "Ni", "Mo", "Ni", "Ni", "Mo", "Ni", "Ni", "Ni", "Ni", "Mo", "Ni"], "cartesian_positions_angstrom": [[-3.313, 3.166, -16.128], [-3.267, 0.574, -15.891], [-1.252, 4.519, -15.078], [-1.247, 1.8, -15.04], [-4.951, 4.416, -14.669], [-4.956, 1.895, -14.664], [-2.976, 3.182, -13.751], [-0.216, 3.211, -13.472], [-3.153, 0.503, -13.203], [-6.368, 0.548, -13.047], [-4.722, 2.836, -12.115], [-4.756, 0.62, -11.964], [-1.594, 0.607, -11.907], [-1.712, 2.678, -11.87], [-4.771, 3.229, -10.165], [-4.772, 5.179, -10.096], [-1.597, 5.171, -10.058], [-1.61, 3.227, -10.05], [-6.365, 0.626, -9.201], [-6.355, 2.58, -9.207], [-3.194, 0.63, -9.188], [-3.216, 2.58, -9.171], [-6.37, 3.227, -7.376], [-6.372, 5.183, -7.341], [-3.192, 5.184, -7.33], [-3.198, 3.23, -7.353], [-1.592, 0.634, -6.444], [-4.785, 0.636, -6.435], [-1.591, 2.592, -6.439], [-4.787, 2.591, -6.423], [-4.783, -0.001, -4.586], [-4.784, 3.238, -4.601], [-1.593, -0.0, -4.591], [-1.594, 3.237, -4.61], [0.0, 2.599, -3.682], [0.0, 0.642, -3.682], [-3.188, 2.599, -3.682], [-3.188, 0.642, -3.682], [-3.188, 0.002, -1.841], [-3.188, 3.239, -1.841], [0.0, 0.002, -1.841], [0.0, 3.239, -1.841], [-4.783, 2.599, -0.92], [-4.783, 0.642, -0.92], [-1.594, 2.599, -0.92], [-1.594, 0.642, -0.92], [-1.594, 0.002, 0.92], [-1.594, 3.239, 0.92], [-4.783, 0.002, 0.92], [-4.783, 3.239, 0.92], [-3.188, 2.599, 1.841], [-3.188, 0.642, 1.841], [0.0, 2.599, 1.841], [0.0, 0.642, 1.841], [0.0, 0.002, 3.682], [0.0, 3.239, 3.682], [-3.188, 0.002, 3.682], [-3.188, 3.239, 3.682], [-1.595, 2.6, 4.597], [-1.596, 0.642, 4.605], [-4.781, 2.599, 4.59], [-4.782, 0.644, 4.595], [-4.778, 5.196, 6.423], [-1.598, 5.2, 6.439], [-4.779, 3.242, 6.433], [-1.597, 3.241, 6.446], [-6.366, 0.646, 7.342], [-3.199, 0.642, 7.364], [-6.37, 2.601, 7.339], [-3.194, 2.599, 7.352], [-6.371, 5.2, 9.168], [-6.363, 3.245, 9.186], [-3.19, 5.197, 9.207], [-3.201, 3.244, 9.209], [-1.591, 0.672, 10.042], [-1.591, 2.578, 10.053], [-4.784, 2.608, 10.123], [-4.783, 0.657, 10.14], [-1.361, 4.973, 11.665], [-1.513, 3.162, 11.92], [-4.976, 0.107, 11.973], [-4.855, 3.257, 11.987], [-3.099, 3.297, 12.931], [-0.052, 3.185, 13.133], [-2.751, 0.793, 13.296], [-0.189, 0.687, 13.615], [-4.502, 4.647, 14.49], [-4.508, 1.999, 14.504], [-1.814, 4.545, 14.963], [-1.789, 2.082, 14.989], [-6.149, 3.342, 15.829], [-6.151, 0.746, 15.955], [-3.456, 0.721, 16.383], [-3.526, 3.325, 16.377], [-1.432, 2.06, 17.373], [-1.432, 4.604, 17.361], [-5.158, 2.058, 17.849], [-5.157, 4.602, 17.849], [-3.09, 0.734, 18.803], [-3.087, 3.334, 18.843], [-0.461, 0.732, 19.228], [-0.457, 3.337, 19.335], [-4.759, 2.045, 20.268], [-4.757, 4.619, 20.269], [-2.1, 2.031, 20.738], [-2.099, 4.635, 20.751], [-0.058, 0.728, 21.65], [-0.07, 3.327, 21.77]]}, "structure_relaxed_in_r2scan": {"lattice_angstrom": [[0.0, 5.194, 0.0], [-6.377, 0.0, 0.0], [-0.401, -2.479, 38.143]], "species": ["Ni", "Mo", "Ni", "Ni", "Ni", "Ni", "Ni", "Ni", "Mo", "Mo", "Ga", "N", "N", "Ga", "N", "Ga", "Ga", "N", "N", "Ga", "N", "Ga", "N", "Ga", "Ga", "N", "N", "N", "Ga", "Ga", "Ga", "N", "Ga", "N", "Ga", "N", "Ga", "N", "Ga", "N", "Ga", "N", "Ga", "N", "Ga", "N", "Ga", "N", "Ga", "N", "Ga", "N", "Ga", "N", "Ga", "N", "Ga", "N", "Ga", "N", "Ga", "N", "Ga", "Ga", "N", "N", "N", "N", "Ga", "Ga", "Ga", "N", "Ga", "N", "N", "Ga", "Ga", "N", "Ni", "N", "Ga", "N", "Ni", "Mo", "Ga", "Ni", "Ni", "Ni", "Ni", "Ni", "Ni", "Mo", "Ni", "Mo", "Ni", "Ni", "Ni", "Ni", "Mo", "Ni", "Ni", "Mo", "Ni", "Ni", "Ni", "Ni", "Mo", "Ni"], "cartesian_positions_angstrom": [[-3.294, 3.215, -16.09], [-3.285, 0.615, -15.86], [-1.24, 4.577, -15.067], [-1.24, 1.844, -15.018], [-4.929, 4.409, -14.619], [-4.92, 1.97, -14.623], [-2.928, 3.249, -13.719], [-0.253, 3.269, -13.441], [-3.125, 0.526, -13.17], [-6.427, 0.594, -13.118], [-4.727, 2.81, -12.14], [-4.74, 0.646, -11.989], [-1.573, 0.649, -11.842], [-1.709, 2.677, -11.847], [-4.771, 3.235, -10.172], [-4.775, 5.184, -10.14], [-1.597, 5.171, -10.045], [-1.612, 3.235, -10.02], [-6.356, 0.633, -9.197], [-6.35, 2.586, -9.22], [-3.206, 0.636, -9.183], [-3.225, 2.586, -9.179], [-6.367, 3.229, -7.368], [-6.367, 5.185, -7.355], [-3.198, 5.186, -7.344], [-3.202, 3.232, -7.344], [-1.592, 0.635, -6.446], [-4.785, 0.638, -6.428], [-1.591, 2.594, -6.45], [-4.788, 2.592, -6.427], [-4.783, -0.001, -4.591], [-4.784, 3.238, -4.593], [-1.593, -0.0, -4.601], [-1.593, 3.236, -4.607], [0.0, 2.599, -3.682], [0.0, 0.642, -3.682], [-3.188, 2.599, -3.682], [-3.188, 0.642, -3.682], [-3.188, 0.002, -1.841], [-3.188, 3.239, -1.841], [0.0, 0.002, -1.841], [0.0, 3.239, -1.841], [-4.783, 2.599, -0.92], [-4.783, 0.642, -0.92], [-1.594, 2.599, -0.92], [-1.594, 0.642, -0.92], [-1.594, 0.002, 0.92], [-1.594, 3.239, 0.92], [-4.783, 0.002, 0.92], [-4.783, 3.239, 0.92], [-3.188, 2.599, 1.841], [-3.188, 0.642, 1.841], [0.0, 2.599, 1.841], [0.0, 0.642, 1.841], [0.0, 0.002, 3.682], [0.0, 3.239, 3.682], [-3.188, 0.002, 3.682], [-3.188, 3.239, 3.682], [-1.596, 2.598, 4.606], [-1.596, 0.641, 4.603], [-4.782, 2.596, 4.597], [-4.782, 0.642, 4.59], [-4.784, 5.193, 6.431], [-1.604, 5.196, 6.452], [-4.786, 3.238, 6.428], [-1.602, 3.237, 6.446], [-6.371, 0.641, 7.344], [-3.207, 0.639, 7.362], [-6.373, 2.596, 7.352], [-3.204, 2.594, 7.362], [-6.378, 5.195, 9.189], [-6.367, 3.242, 9.186], [-3.207, 5.192, 9.223], [-3.219, 3.242, 9.203], [-1.602, 0.669, 10.022], [-1.604, 2.566, 10.046], [-4.795, 2.597, 10.148], [-4.795, 0.649, 10.151], [-1.451, 4.999, 11.691], [-1.553, 3.179, 11.885], [-4.983, 0.074, 12.0], [-4.853, 3.253, 11.99], [-3.143, 3.311, 12.94], [-0.123, 3.203, 13.097], [-2.761, 0.812, 13.329], [-0.196, 0.732, 13.576], [-4.522, 4.675, 14.489], [-4.532, 2.01, 14.48], [-1.766, 4.556, 14.941], [-1.75, 2.098, 14.976], [-6.108, 3.35, 15.852], [-6.148, 0.754, 15.94], [-3.435, 0.739, 16.311], [-3.507, 3.332, 16.36], [-1.428, 2.073, 17.355], [-1.434, 4.591, 17.342], [-5.116, 2.045, 17.815], [-5.117, 4.632, 17.811], [-3.047, 0.732, 18.77], [-3.042, 3.338, 18.837], [-0.442, 0.734, 19.18], [-0.408, 3.342, 19.293], [-4.717, 2.051, 20.232], [-4.718, 4.615, 20.227], [-2.041, 2.032, 20.693], [-2.04, 4.639, 20.715], [0.005, 0.735, 21.592], [0.005, 3.329, 21.74]]}}, {"contact_face": "(001)", "contact_strains_percent": [4.4, 1.2], "area_angstrom2": 66.2, "formula": "Ga56Mo18N56Ni54", "electron_barrier_eV": 0.5, "hole_barrier_eV": 2.65, "interface_energy_J_per_m2": 2.05, "k_mesh": [6, 2, 1], "largest_force_eV_per_angstrom": 0.072, "relaxation_settled": true, "thickest_mixed_layer_angstrom": 0.0, "contact_atoms": 72, "contact_atoms_over_3.6_angstrom_from_the_semiconductors": 42, "structure_from_the_learned_potential": {"lattice_angstrom": [[0.0, 5.194, 0.0], [-12.754, 0.0, 0.0], [-3.189, 0.016, 32.469]], "species": ["Ni", "Ni", "Ni", "Ni", "Ni", "Ni", "Ni", "Ni", "Mo", "Mo", "Mo", "Ni", "Ni", "Ni", "Mo", "Mo", "Ni", "Mo", "Ni", "Ni", "Ni", "Ni", "Ni", "Ni", "N", "N", "N", "N", "Ga", "Ga", "Ga", "Ga", "Ga", "Ga", "Ga", "Ga", "N", "N", "N", "N", "N", "N", "N", "N", "Ga", "Ga", "Ga", "Ga", "Ga", "N", "Ga", "N", "Ga", "N", "Ga", "N", "Ga", "N", "Ga", "N", "Ga", "N", "Ga", "N", "Ga", "N", "Ga", "N", "Ga", "N", "Ga", "N", "Ga", "N", "Ga", "N", "Ga", "N", "Ga", "N", "Ga", "N", "Ga", "N", "Ga", "N", "Ga", "N", "Ga", "N", "Ga", "N", "Ga", "N", "Ga", "N", "Ga", "N", "Ga", "N", "Ga", "N", "Ga", "N", "Ga", "N", "Ga", "N", "Ga", "N", "Ga", "N", "Ga", "Ga", "Ga", "Ga", "N", "N", "N", "N", "N", "N", "N", "N", "Ga", "Ga", "Ga", "Ga", "Ga", "Ga", "Ga", "Ga", "N", "N", "N", "N", "Ni", "Ni", "Ni", "Ni", "Ni", "Ni", "Mo", "Ni", "Mo", "Mo", "Ni", "Ni", "Ni", "Mo", "Mo", "Mo", "Ni", "Ni", "Ni", "Ni", "Ni", "Ni", "Ni", "Ni", "Ni", "Ni", "Ni", "Ni", "Ni", "Ni", "Ni", "Ni", "Ni", "Mo", "Mo", "Mo", "Mo", "Mo", "Mo", "Ni", "Ni", "Ni", "Ni", "Ni", "Ni", "Ni", "Ni", "Ni"], "cartesian_positions_angstrom": [[-0.492, 4.171, -13.453], [-9.039, 1.461, -13.437], [-9.043, 4.115, -13.415], [-0.5, 1.504, -13.367], [-4.762, 4.183, -13.156], [-4.76, 1.48, -13.143], [-6.946, 0.219, -12.695], [-2.558, 0.23, -12.671], [-6.886, 2.817, -12.68], [-2.638, 2.848, -12.673], [-11.143, 2.793, -12.676], [-11.165, 0.226, -12.633], [-0.511, 2.941, -11.39], [-9.003, 2.738, -11.393], [-9.094, 0.167, -11.182], [-0.416, 0.263, -11.079], [-4.776, 2.855, -11.039], [-4.766, 0.244, -10.651], [-2.467, 1.529, -10.596], [-7.063, 4.15, -10.57], [-7.096, 1.454, -10.562], [-2.455, 4.207, -10.541], [-11.142, 4.018, -10.519], [-11.055, 1.442, -10.182], [-9.888, 0.104, -9.396], [-6.228, 0.247, -9.32], [-3.316, 0.287, -9.319], [-12.681, 0.754, -9.233], [-9.378, 2.946, -9.202], [-0.171, 2.737, -9.174], [-3.477, 2.809, -9.035], [-6.091, 2.766, -9.03], [-9.6, 5.2, -7.425], [-12.744, 5.228, -7.418], [-6.369, 5.183, -7.368], [-3.19, 5.205, -7.362], [-0.028, 3.276, -7.355], [-9.522, 3.231, -7.338], [-3.214, 3.243, -7.228], [-6.345, 3.226, -7.226], [-7.987, 0.626, -6.517], [-1.591, 0.65, -6.484], [-4.785, 0.638, -6.447], [-11.16, 0.649, -6.476], [-11.161, 2.599, -6.467], [-1.586, 2.597, -6.406], [-7.969, 2.572, -6.406], [-4.778, 2.573, -6.318], [-4.782, -0.0, -4.576], [-4.782, 3.25, -4.547], [-1.591, 0.005, -4.601], [-1.593, 3.243, -4.597], [-11.16, 0.004, -4.606], [-11.159, 3.238, -4.633], [-7.977, -0.003, -4.607], [-7.971, 3.235, -4.601], [-6.377, 2.599, -3.682], [-6.377, 0.642, -3.682], [-3.188, 2.599, -3.682], [-3.188, 0.642, -3.682], [0.0, 2.599, -3.682], [0.0, 0.642, -3.682], [-9.565, 2.599, -3.682], [-9.565, 0.642, -3.682], [-3.188, 0.002, -1.841], [-3.188, 3.239, -1.841], [0.0, 0.002, -1.841], [0.0, 3.239, -1.841], [-9.565, 0.002, -1.841], [-9.565, 3.239, -1.841], [-6.377, 0.002, -1.841], [-6.377, 3.239, -1.841], [-4.783, 2.599, -0.92], [-4.783, 0.642, -0.92], [-1.594, 2.599, -0.92], [-1.594, 0.642, -0.92], [-11.16, 2.599, -0.92], [-11.16, 0.642, -0.92], [-7.971, 2.599, -0.92], [-7.971, 0.642, -0.92], [-1.594, 0.002, 0.92], [-1.594, 3.239, 0.92], [-11.16, 0.002, 0.92], [-11.16, 3.239, 0.92], [-7.971, 0.002, 0.92], [-7.971, 3.239, 0.92], [-4.783, 0.002, 0.92], [-4.783, 3.239, 0.92], [-3.188, 2.599, 1.841], [-3.188, 0.642, 1.841], [0.0, 2.599, 1.841], [0.0, 0.642, 1.841], [-9.565, 2.599, 1.841], [-9.565, 0.642, 1.841], [-6.377, 2.599, 1.841], [-6.377, 0.642, 1.841], [0.0, 0.002, 3.682], [0.0, 3.239, 3.682], [-9.565, 0.002, 3.682], [-9.565, 3.239, 3.682], [-6.377, 0.002, 3.682], [-6.377, 3.239, 3.682], [-3.188, 0.002, 3.682], [-3.188, 3.239, 3.682], [-1.593, 2.599, 4.576], [-1.594, 0.655, 4.546], [-11.156, 2.604, 4.602], [-11.159, 0.648, 4.597], [-7.971, 2.603, 4.607], [-7.97, 0.643, 4.632], [-4.788, 2.597, 4.607], [-4.783, 0.64, 4.601], [-1.589, 5.176, 6.318], [-4.78, 5.175, 6.406], [-11.151, 5.2, 6.406], [-7.97, 5.202, 6.466], [-7.97, 3.252, 6.476], [-1.596, 3.242, 6.446], [-11.155, 3.253, 6.484], [-4.798, 3.229, 6.516], [-3.155, 0.639, 7.226], [-0.027, 0.654, 7.229], [-6.332, 0.642, 7.34], [-9.593, 0.687, 7.352], [-3.179, 2.597, 7.369], [-0.001, 2.618, 7.364], [-9.554, 2.64, 7.42], [-6.41, 2.611, 7.428], [-2.906, 0.186, 9.03], [-0.288, 0.22, 9.035], [-9.728, 0.151, 9.17], [-6.187, 0.342, 9.2], [-9.493, 3.359, 9.237], [-3.041, 2.861, 9.322], [-0.128, 2.908, 9.319], [-6.701, 2.723, 9.396], [-7.871, 4.054, 10.189], [-7.948, 1.437, 10.508], [-12.027, 1.622, 10.54], [-3.909, 4.07, 10.561], [-3.874, 1.569, 10.571], [-12.024, 4.141, 10.593], [-1.578, 2.861, 10.651], [-1.589, 0.275, 11.036], [-9.983, 2.866, 11.084], [-5.906, 2.78, 11.182], [-10.074, 0.356, 11.385], [-5.812, 0.16, 11.393], [-7.975, 2.838, 12.632], [-7.953, 0.213, 12.671], [-12.201, 0.267, 12.67], [-3.692, 0.236, 12.681], [-12.12, 2.842, 12.668], [-3.755, 2.834, 12.692], [-1.568, 4.092, 13.141], [-1.571, 1.604, 13.154], [-10.064, 4.114, 13.366], [-5.853, 1.534, 13.415], [-5.849, 4.073, 13.434], [-10.056, 1.586, 13.451], [-7.96, 4.105, 14.848], [-12.21, 4.11, 14.758], [-3.704, 4.11, 14.782], [-7.956, 1.536, 14.838], [-12.216, 1.566, 14.771], [-3.704, 1.56, 14.774], [-5.855, 0.229, 15.538], [-10.065, 0.229, 15.52], [-1.582, 0.234, 15.356], [-5.836, 2.819, 15.593], [-10.084, 2.848, 15.58], [-1.582, 2.839, 15.452], [-7.958, 0.242, 17.017], [-12.211, 0.222, 16.875], [-3.706, 0.251, 16.888], [-7.958, 2.833, 17.112], [-12.231, 2.827, 16.931], [-3.688, 2.827, 16.95], [-5.833, 1.513, 17.708], [-10.08, 1.513, 17.685], [-1.583, 1.507, 17.616], [-5.84, 4.162, 17.696], [-10.081, 4.155, 17.694], [-1.58, 4.132, 17.63]]}, "structure_relaxed_in_r2scan": {"lattice_angstrom": [[0.0, 5.194, 0.0], [-12.754, 0.0, 0.0], [-3.2, 0.031, 32.419]], "species": ["Ni", "Ni", "Ni", "Ni", "Ni", "Ni", "Ni", "Ni", "Mo", "Mo", "Mo", "Ni", "Ni", "Ni", "Mo", "Mo", "Ni", "Mo", "Ni", "Ni", "Ni", "Ni", "Ni", "Ni", "N", "N", "N", "N", "Ga", "Ga", "Ga", "Ga", "Ga", "Ga", "Ga", "Ga", "N", "N", "N", "N", "N", "N", "N", "N", "Ga", "Ga", "Ga", "Ga", "Ga", "N", "Ga", "N", "Ga", "N", "Ga", "N", "Ga", "N", "Ga", "N", "Ga", "N", "Ga", "N", "Ga", "N", "Ga", "N", "Ga", "N", "Ga", "N", "Ga", "N", "Ga", "N", "Ga", "N", "Ga", "N", "Ga", "N", "Ga", "N", "Ga", "N", "Ga", "N", "Ga", "N", "Ga", "N", "Ga", "N", "Ga", "N", "Ga", "N", "Ga", "N", "Ga", "N", "Ga", "N", "Ga", "N", "Ga", "N", "Ga", "N", "Ga", "N", "Ga", "Ga", "Ga", "Ga", "N", "N", "N", "N", "N", "N", "N", "N", "Ga", "Ga", "Ga", "Ga", "Ga", "Ga", "Ga", "Ga", "N", "N", "N", "N", "Ni", "Ni", "Ni", "Ni", "Ni", "Ni", "Mo", "Ni", "Mo", "Mo", "Ni", "Ni", "Ni", "Mo", "Mo", "Mo", "Ni", "Ni", "Ni", "Ni", "Ni", "Ni", "Ni", "Ni", "Ni", "Ni", "Ni", "Ni", "Ni", "Ni", "Ni", "Ni", "Ni", "Mo", "Mo", "Mo", "Mo", "Mo", "Mo", "Ni", "Ni", "Ni", "Ni", "Ni", "Ni", "Ni", "Ni", "Ni"], "cartesian_positions_angstrom": [[-0.488, 4.125, -13.442], [-9.009, 1.45, -13.419], [-9.012, 4.093, -13.402], [-0.486, 1.473, -13.36], [-4.736, 4.159, -13.153], [-4.743, 1.449, -13.121], [-6.951, 0.189, -12.666], [-2.507, 0.214, -12.61], [-6.846, 2.795, -12.68], [-2.657, 2.8, -12.65], [-11.124, 2.754, -12.684], [-11.134, 0.184, -12.654], [-0.509, 2.886, -11.404], [-8.991, 2.727, -11.383], [-9.121, 0.181, -11.169], [-0.341, 0.204, -11.119], [-4.768, 2.847, -11.029], [-4.746, 0.216, -10.654], [-2.377, 1.5, -10.483], [-7.072, 4.147, -10.547], [-7.075, 1.441, -10.555], [-2.419, 4.168, -10.516], [-11.124, 3.974, -10.526], [-11.053, 1.496, -10.156], [-9.93, 0.117, -9.373], [-6.204, 0.244, -9.295], [-3.316, 0.273, -9.293], [-12.725, 0.806, -9.239], [-9.319, 3.018, -9.215], [-0.232, 2.775, -9.184], [-3.496, 2.819, -9.022], [-6.092, 2.767, -9.022], [-9.613, 5.219, -7.434], [-12.753, 5.261, -7.448], [-6.367, 5.189, -7.374], [-3.197, 5.215, -7.361], [-0.037, 3.309, -7.349], [-9.518, 3.249, -7.329], [-3.227, 3.26, -7.2], [-6.344, 3.235, -7.204], [-7.99, 0.636, -6.506], [-1.595, 0.667, -6.471], [-4.789, 0.647, -6.425], [-11.17, 0.667, -6.469], [-11.167, 2.617, -6.491], [-1.588, 2.614, -6.413], [-7.972, 2.58, -6.408], [-4.782, 2.58, -6.308], [-4.782, 0.0, -4.582], [-4.783, 3.253, -4.527], [-1.59, 0.009, -4.615], [-1.593, 3.248, -4.584], [-11.162, 0.008, -4.622], [-11.159, 3.241, -4.629], [-7.978, -0.0, -4.621], [-7.971, 3.238, -4.587], [-6.377, 2.599, -3.682], [-6.377, 0.642, -3.682], [-3.188, 2.599, -3.682], [-3.188, 0.642, -3.682], [0.0, 2.599, -3.682], [0.0, 0.642, -3.682], [-9.565, 2.599, -3.682], [-9.565, 0.642, -3.682], [-3.188, 0.002, -1.841], [-3.188, 3.239, -1.841], [0.0, 0.002, -1.841], [0.0, 3.239, -1.841], [-9.565, 0.002, -1.841], [-9.565, 3.239, -1.841], [-6.377, 0.002, -1.841], [-6.377, 3.239, -1.841], [-4.783, 2.599, -0.92], [-4.783, 0.642, -0.92], [-1.594, 2.599, -0.92], [-1.594, 0.642, -0.92], [-11.16, 2.599, -0.92], [-11.16, 0.642, -0.92], [-7.971, 2.599, -0.92], [-7.971, 0.642, -0.92], [-1.594, 0.002, 0.92], [-1.594, 3.239, 0.92], [-11.16, 0.002, 0.92], [-11.16, 3.239, 0.92], [-7.971, 0.002, 0.92], [-7.971, 3.239, 0.92], [-4.783, 0.002, 0.92], [-4.783, 3.239, 0.92], [-3.188, 2.599, 1.841], [-3.188, 0.642, 1.841], [0.0, 2.599, 1.841], [0.0, 0.642, 1.841], [-9.565, 2.599, 1.841], [-9.565, 0.642, 1.841], [-6.377, 2.599, 1.841], [-6.377, 0.642, 1.841], [0.0, 0.002, 3.682], [0.0, 3.239, 3.682], [-9.565, 0.002, 3.682], [-9.565, 3.239, 3.682], [-6.377, 0.002, 3.682], [-6.377, 3.239, 3.682], [-3.188, 0.002, 3.682], [-3.188, 3.239, 3.682], [-1.594, 2.599, 4.583], [-1.595, 0.657, 4.527], [-11.156, 2.607, 4.616], [-11.159, 0.652, 4.585], [-7.974, 2.606, 4.623], [-7.97, 0.645, 4.63], [-4.79, 2.598, 4.622], [-4.782, 0.642, 4.588], [-1.594, 5.182, 6.31], [-4.783, 5.181, 6.41], [-11.154, 5.214, 6.414], [-7.979, 5.216, 6.492], [-7.982, 3.266, 6.47], [-1.601, 3.248, 6.424], [-11.16, 3.267, 6.472], [-4.803, 3.237, 6.505], [-3.156, 0.645, 7.205], [-0.039, 0.669, 7.202], [-6.33, 0.655, 7.332], [-9.602, 0.714, 7.35], [-3.179, 2.6, 7.374], [-0.009, 2.625, 7.362], [-9.565, 2.667, 7.449], [-6.424, 2.625, 7.438], [-2.905, 0.182, 9.024], [-0.309, 0.227, 9.024], [-9.798, 0.18, 9.185], [-6.133, 0.412, 9.217], [-9.538, 3.405, 9.241], [-3.019, 2.862, 9.293], [-0.131, 2.895, 9.292], [-6.74, 2.731, 9.375], [-7.871, 4.102, 10.166], [-7.935, 1.395, 10.52], [-11.996, 1.59, 10.517], [-3.894, 4.059, 10.558], [-3.88, 1.57, 10.549], [-11.942, 4.118, 10.491], [-1.562, 2.838, 10.653], [-1.583, 0.273, 11.031], [-9.913, 2.815, 11.122], [-5.933, 2.793, 11.171], [-10.076, 0.311, 11.403], [-5.805, 0.154, 11.388], [-7.95, 2.806, 12.653], [-7.94, 0.184, 12.685], [-12.225, 0.23, 12.652], [-3.661, 0.222, 12.683], [-12.078, 2.835, 12.614], [-3.766, 2.812, 12.669], [-1.558, 4.072, 13.125], [-1.553, 1.587, 13.156], [-10.056, 4.094, 13.363], [-5.83, 1.52, 13.405], [-5.827, 4.07, 13.421], [-10.059, 1.551, 13.444], [-7.949, 4.066, 14.856], [-12.201, 4.065, 14.74], [-3.692, 4.066, 14.771], [-7.941, 1.526, 14.844], [-12.206, 1.554, 14.742], [-3.695, 1.556, 14.767], [-5.828, 0.211, 15.505], [-10.068, 0.201, 15.488], [-1.574, 0.211, 15.294], [-5.836, 2.803, 15.59], [-10.061, 2.811, 15.571], [-1.57, 2.815, 15.437], [-7.949, 0.219, 16.984], [-12.214, 0.208, 16.833], [-3.685, 0.216, 16.851], [-7.952, 2.81, 17.128], [-12.204, 2.81, 16.918], [-3.692, 2.8, 16.935], [-5.827, 1.47, 17.683], [-10.07, 1.471, 17.652], [-1.575, 1.47, 17.566], [-5.832, 4.152, 17.681], [-10.074, 4.155, 17.656], [-1.566, 4.124, 17.578]]}}], "notes_on_the_results": {"notes": ["in 1 of its 3 cells the two crystals have mixed, so the interface isn't abrupt: the barrier there is that of the mixed layer found, and not of the contact's own crystal and face, and the interface energy includes the heat of that reaction, as far as this thin cell and short search let it go"]}, "run_times": ["structure search with the learned potential PET-MAD, 4 runs (103 to 212 atoms): 427 to 994 s each on 16 vCPUs (AMD EPYC, Intel Xeon).", "r²SCAN relaxation in our DFT code, 3 runs (108 to 212 atoms): 195 to 1,231 s each on 16 vCPUs (AMD EPYC, Intel Xeon).", "r²SCAN single point in our DFT code (212 atoms): 1,313 s on 16 vCPUs (AMD EPYC).", "r²SCAN single point in our DFT code, 2 runs (108 to 184 atoms): 152 to 235 s each on 16 vCPUs (AMD EPYC, Intel Xeon)."]}